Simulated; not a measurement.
{"conductor": "Cu (fcc)", "space_group": "Fm-3m (225)", "shape": "a free-standing (110) film", "atoms_in_the_bare_cut's_repeat": "Cu9", "cover_on_the_upper_face": "H", "nominal_thickness_nm_at_r²SCAN's_lattice": 1.14, "series": ["The (110) films of Cu (fcc), with H on the upper face", "Covers on the 1.14 nm (110) film of Cu (fcc)"], "about": "The ballistic conductance counts the channels that are open along the current, with the atoms at rest. It's the most that this perfect periodic structure could pass, with ideal contacts, and isn't a resistivity: a real line conducts far less once it's longer than a mean free path, and roughness can scatter its surface's states most.", "method": "Plane-wave PAW DFT in VASP, in r²SCAN, PBEsol and RPBE, at 450 eV, with the datasets H and Cu, about 13 Å of vacuum and no dipole correction. The structure is r²SCAN's, and in PBEsol and RPBE it's scaled evenly to that method's own bulk volume, without being relaxed again. The self-consistent run, which gives the work function, has a Gaussian smearing of 0.06 eV, and k-points that span 96 Å or more. In its fixed potential we took the bands and their slopes at 126 k-points in r²SCAN. Our own script then continued each level linearly across its cell of that mesh, found the chemical potential at 300 K, and averaged the number of open channels over the electrons' energies. The bulk's values are calculated likewise, along the same direction. The nominal thickness is that of a layer that holds the conductor's atoms at the bulk's mean volume for an atom. The adsorption energy is over the bare film and half of a molecule of H2, at 0 K and with no zero-point energy, so a negative one binds. 1 fΩ m² is 10⁻¹⁵ Ω m², and one quantum is 77.5 µS.", "structure_found_by": "It's a flat cut through the crystal. It keeps r²SCAN's bulk lattice along its plane, in the shortest repeat. PBEsol relaxed all its atoms, both as cut and from a shaken start with no symmetry. The shaken one ended no lower, to within 5 meV, so r²SCAN then relaxed the other. Longer repeats and other packings weren't searched, so it needn't be the lowest form, and a real film might reconstruct or break up. One H atom in each 2 of those repeats was then set on the upper face at 6 places in turn, and the whole film was shaken and relaxed in PBEsol. Those ended up to 0.06 eV apart, and r²SCAN relaxed the lowest, in any symmetry that it nearly had and that cost it no energy. It did the same for the next that was over 0.02 eV higher, and this is the lower of the two. Other coverages, other orders and starts beneath the face weren't tried. The cover has one atom in every 2 repeats of the bare film, or 5.5 per nm². It's perfectly ordered, so it changes the bands but scatters nothing. Its atoms lie 4.4 Å apart, in rows that are 4.1 Å apart and run at 55° to [1-10] and 35° to [001]. r²SCAN's relaxation has 0.1 eV of smearing, and k-points that span 40 Å or more. With those it also tried a start with parallel moments and one with mixed signs. No moment of 0.1 μB stayed that lowers the cell by 3 meV, so the final runs start with no spin.", "tests": "Our sums gave free electrons' exact conductance within 1% in one, two and three dimensions, but they can miscount at a node or a small gap, usually upwards, unless the mesh there is very fine. Several metals' bulk conductances are within about 1% of those that a second code, our DFT code, gave by another method, and CoSi's and CuAl2's within 3%. A finer mesh moved most tested bulks' by at most about 1%. In seven films, of Cu, Ru, Mo, NiAl, MoP, CoSi and NbAs, a cutoff of 600 eV, 5 Å more vacuum, denser k-points or a finer mesh for the bands moved r²SCAN's conductance by at most 1.1%, its excess energy by 0.4% and its work function by 0.03 eV (0.7%). ", "lab_check": "The conductance hasn't been checked against measurements. The work functions missed our check, on 24 clean faces of ten elements, in films of 1.5 nm or more, against Derry, Kern and Worth's recommended values (as arXiv:1902.07811 quotes them). On average r²SCAN's were 0.28 eV (5.9%) off, PBEsol's 0.20 eV (4.2%) and RPBE's 0.41 eV (8.7%), mostly too low, where our mark was 5%. Their changes between faces were 38 to 43% off, against a mark of 35%, though about 89% had the right sign.", "results": {"r²SCAN": {"ballistic_conductance_along": {"[1-10]": {"in_quanta_of_2e2_over_h_per_nm_of_width": 10.9, "per_area_of_the_cross_section_per_fOhm_m2": 0.745, "the_bulk's_per_fOhm_m2": 1.17, "over_the_bulk's": 0.634, "over_the_bare_film's": 0.637, "quanta_with_the_chemical_potential_shifted_by_eV": {"-0.2": 9.15, "-0.1": 11.1, "+0.1": 10.3, "+0.2": 10.1}, "conductivity_over_the_bulk's_if_all_states_had_one_lifetime": 0.396}, "[001]": {"in_quanta_of_2e2_over_h_per_nm_of_width": 11.0, "per_area_of_the_cross_section_per_fOhm_m2": 0.749, "the_bulk's_per_fOhm_m2": 1.11, "over_the_bulk's": 0.676, "over_the_bare_film's": 0.777, "quanta_with_the_chemical_potential_shifted_by_eV": {"-0.2": 9.95, "-0.1": 11.1, "+0.1": 11.0, "+0.2": 11.5}, "conductivity_over_the_bulk's_if_all_states_had_one_lifetime": 0.518}}, "density_of_states_at_the_chemical_potential_per_eV_and_atom_of_the_conductor": 0.316, "the_bulk's_density_of_states": 0.282, "mean_of_the_two_faces'_work_functions_eV": 4.71, "adsorption_energy_eV_per_atom": -0.18}, "PBEsol": {"lengths_scaled_by": 0.9966, "ballistic_conductance_along": {"[1-10]": {"in_quanta_of_2e2_over_h_per_nm_of_width": 10.9, "per_area_of_the_cross_section_per_fOhm_m2": 0.747, "the_bulk's_per_fOhm_m2": 1.18, "over_the_bulk's": 0.631, "over_the_bare_film's": 0.632, "quanta_with_the_chemical_potential_shifted_by_eV": {"-0.2": 9.73, "-0.1": 11.1, "+0.1": 10.5, "+0.2": 10.3}, "conductivity_over_the_bulk's_if_all_states_had_one_lifetime": 0.399}, "[001]": {"in_quanta_of_2e2_over_h_per_nm_of_width": 11.0, "per_area_of_the_cross_section_per_fOhm_m2": 0.754, "the_bulk's_per_fOhm_m2": 1.12, "over_the_bulk's": 0.675, "over_the_bare_film's": 0.778, "quanta_with_the_chemical_potential_shifted_by_eV": {"-0.2": 10.1, "-0.1": 11.2, "+0.1": 11.2, "+0.2": 11.6}, "conductivity_over_the_bulk's_if_all_states_had_one_lifetime": 0.512}}, "density_of_states_at_the_chemical_potential_per_eV_and_atom_of_the_conductor": 0.332, "the_bulk's_density_of_states": 0.295, "mean_of_the_two_faces'_work_functions_eV": 4.78, "adsorption_energy_eV_per_atom": -0.24}, "RPBE": {"lengths_scaled_by": 1.0272, "ballistic_conductance_along": {"[1-10]": {"in_quanta_of_2e2_over_h_per_nm_of_width": 10.8, "per_area_of_the_cross_section_per_fOhm_m2": 0.715, "the_bulk's_per_fOhm_m2": 1.12, "over_the_bulk's": 0.64, "over_the_bare_film's": 0.626, "quanta_with_the_chemical_potential_shifted_by_eV": {"-0.2": 9.5, "-0.1": 10.1, "+0.1": 9.94, "+0.2": 9.39}, "conductivity_over_the_bulk's_if_all_states_had_one_lifetime": 0.373}, "[001]": {"in_quanta_of_2e2_over_h_per_nm_of_width": 10.7, "per_area_of_the_cross_section_per_fOhm_m2": 0.707, "the_bulk's_per_fOhm_m2": 1.05, "over_the_bulk's": 0.673, "over_the_bare_film's": 0.791, "quanta_with_the_chemical_potential_shifted_by_eV": {"-0.2": 9.9, "-0.1": 10.1, "+0.1": 11.1, "+0.2": 11.0}, "conductivity_over_the_bulk's_if_all_states_had_one_lifetime": 0.503}}, "density_of_states_at_the_chemical_potential_per_eV_and_atom_of_the_conductor": 0.37, "the_bulk's_density_of_states": 0.309, "mean_of_the_two_faces'_work_functions_eV": 4.53, "adsorption_energy_eV_per_atom": 0.03}}, "agreement_on_the_conductance_per_area": {"[1-10]": {"range_across_methods_as_percent_of_their_mean": 4, "it_is": "below the bulk's in every method"}, "[001]": {"range_across_methods_as_percent_of_their_mean": 6, "it_is": "below the bulk's in every method"}}, "inside_the_film": {"about": "In r²SCAN. The shares of the conductance along [1-10] weigh each state by its projections on the atoms' spheres, which favour d orbitals.", "layers": 9, "spacings_of_the_top_layers_in_the_bulk_and_here_A": [[1.264, 1.226], [1.264, 1.278], [1.264, 1.273]], "the_cover": {"atoms_per_nm2": 5.5, "height_over_the_conductor's_highest_atom_A": 1.07, "bonds_within_1.25_times_its_shortest_A": {"Cu": [1.63, 1.63]}, "percent_of_the_conductance": 0.7}, "percent_of_the_conductance_by_layer_from_the_top": [["Cu2", 10.9], ["Cu2", 10.3], ["Cu2", 11.8], ["Cu2", 11.3], ["Cu2", 11.5], ["Cu2", 11.6], ["Cu2", 10.9], ["Cu2", 11.1], ["Cu2", 10.0]]}, "structure_in_r²SCAN": {"repeat_A": [[2.5284, 3.5756, 0.0], [-2.5284, 3.5756, 0.0]], "currents'_directions": {"[1-10]": [1.0, 0.0, 0.0], "[001]": [0.0, 1.0, 0.0]}, "atoms_A": [["Cu", 0.046, 0.004, 7.577], ["Cu", 1.312, 1.793, 8.723], ["Cu", 0.05, 0.004, 10.042], ["Cu", 1.312, 1.799, 11.293], ["Cu", 0.057, 0.004, 12.575], ["Cu", 1.321, 1.8, 13.835], ["Cu", 0.06, 0.004, 15.108], ["Cu", 1.348, 1.741, 16.386], ["Cu", 0.053, 0.004, 17.612], ["Cu", 0.05, 3.58, 7.577], ["Cu", 1.312, 5.366, 8.723], ["Cu", 0.045, 3.58, 10.042], ["Cu", 1.312, 5.361, 11.293], ["Cu", 0.045, 3.58, 12.575], ["Cu", 1.321, 5.36, 13.835], ["Cu", 0.074, 3.58, 15.108], ["Cu", 1.348, 5.419, 16.386], ["Cu", 0.125, 3.58, 17.613], ["H", -1.173, 0.004, 18.683]]}, "run_times": ["r²SCAN relaxation of a bulk crystal, in VASP (1 atoms): 18 s on 16 vCPUs (AMD EPYC).", "r²SCAN bands of a bulk crystal, in VASP (1 atoms): 175 s on 16 vCPUs (AMD EPYC).", "PBEsol relaxation of a bulk crystal, in VASP, 2 runs (1 atoms): 5 to 10 s each on 16 vCPUs (AMD EPYC).", "PBEsol bands of a bulk crystal, in VASP (1 atoms): 83 s on 16 vCPUs (AMD EPYC).", "RPBE relaxation of a bulk crystal, in VASP, 2 runs (1 atoms): 6 to 14 s each on 16 vCPUs (AMD EPYC).", "RPBE bands of a bulk crystal, in VASP (1 atoms): 78 s on 16 vCPUs (AMD EPYC).", "PBEsol relaxation of a film, in VASP, 10 runs (9 to 19 atoms): 172 to 3,023 s each on 16 vCPUs (AMD EPYC, Intel Xeon).", "r²SCAN relaxation of a film, in VASP, 3 runs (9 to 19 atoms): 713 to 3,737 s each on 16 vCPUs (AMD EPYC, Intel Xeon).", "r²SCAN single point of a film, in VASP, 7 runs (9 to 19 atoms): 549 to 3,520 s each on 16 vCPUs (AMD EPYC, Intel Xeon).", "r²SCAN bands of a film, in VASP, 2 runs (9 to 19 atoms): 3,380 to 3,883 s each on 16 vCPUs (AMD EPYC).", "r²SCAN single point of a bulk crystal, in VASP (1 atoms): 209 s on 16 vCPUs (AMD EPYC).", "PBEsol bands of a film, in VASP, 2 runs (9 to 19 atoms): 1,898 to 2,035 s each on 16 vCPUs (AMD EPYC).", "PBEsol single point of a bulk crystal, in VASP (1 atoms): 167 s on 16 vCPUs (AMD EPYC).", "RPBE bands of a film, in VASP, 2 runs (9 to 19 atoms): 1,063 to 2,772 s each on 16 vCPUs (AMD EPYC).", "RPBE single point of a bulk crystal, in VASP (1 atoms): 144 s on 16 vCPUs (AMD EPYC).", "r²SCAN relaxation of a molecule, in VASP, 2 runs (2 atoms): 26 to 31 s each on 16 vCPUs (AMD EPYC).", "r²SCAN single point of a molecule, in VASP (2 atoms): 12 s on 16 vCPUs (AMD EPYC).", "PBEsol single point of a film, in VASP (9 atoms): 375 s on 16 vCPUs (AMD EPYC).", "PBEsol relaxation of a molecule, in VASP, 2 runs (2 atoms): 6 to 11 s each on 16 vCPUs (AMD EPYC, Intel Xeon).", "PBEsol single point of a molecule, in VASP (2 atoms): 7 s on 16 vCPUs (AMD EPYC).", "RPBE single point of a film, in VASP (9 atoms): 619 s on 16 vCPUs (AMD EPYC).", "RPBE relaxation of a molecule, in VASP, 2 runs (2 atoms): 6 to 25 s each on 16 vCPUs (AMD EPYC).", "RPBE single point of a molecule, in VASP (2 atoms): 8 s on 16 vCPUs (AMD EPYC)."]}